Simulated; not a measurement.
{"formula": "NaMgNpCl6", "space_group": "P-31c", "property": "band gap", "method": {"name": "HSE06, without phonons or spin–orbit coupling", "program": "dft", "known_error": "We have no test on such magnets, and in our tests on four magnetic dioxides of actinides HSE06 missed the measured gap by 0.3 eV on average."}, "notes": ["The least direct gap is taken within one spin.", "Spin–orbit coupling, which is left out, splits a partly filled f shell, and may change this gap markedly.", "The remaining notes are on the crystal's structure and ground state.", "A partly filled 5f shell has several states in r²SCAN, and a calculation can end in one that is up to 0.1 eV per atom above the lowest, with another gap and another ranking of the magnetic orders.", "The ground state's moments on neptunium are the spins alone, without the orbital moments that spin–orbit coupling brings. The real moments on neptunium, and their order, may be quite different, or they may vanish.", "r²SCAN puts the filled 5f levels of neptunium too high and the empty ones too low, so the real gap may be much wider than r²SCAN's, as it was by 1.5 to 2 eV in our tests of three dioxides.", "r²SCAN+rVV10 can choose the wrong magnetic order, or give one to a crystal that really has none."], "caution": "The crystal's structure or ground state is in some doubt; see the notes after the results.", "values": {"band_gap_eV": 3.93, "gap_type": "indirect", "valence_top_at": "Γ", "conduction_bottom_at": "H", "least_direct_gap_eV": 3.97, "least_direct_gap_at": "H", "band_gap_with_spin_orbit_eV": null}, "structure": {"cell": {"a": 6.764, "c": 11.797}, "sites": [["Na", "2b", 0, 0, 0], ["Mg", "2c", "1/3", "2/3", 0.25], ["Np", "2d", "2/3", "1/3", 0.25], ["Cl", "12i", 0.0283, 0.3631, 0.1293]], "relaxed_in": "r²SCAN+rVV10", "starting_structure": "a calculated one from the Alexandria database"}, "ground_state": {"method": "r²SCAN+rVV10", "program": "dft", "energy_above_hull_meV_per_atom": 65, "band_gap_eV": 1.99, "band_gap_with_spin_orbit_eV": 1.82, "magnetic_order": "ferromagnetic", "kind_of_order_is_decided_in_this_method": false}, "notes_on_the_results": {"notes": ["Both edges belong to the majority spin.", "HSE06 with spin–orbit coupling isn't set up here for magnets. The change that the coupling makes in r²SCAN+rVV10 would leave a gap of 3.75 eV, but what it does to this partly filled shell there needn't hold in HSE06.", "The remaining notes are on the crystal's structure and ground state.", "The magnetic order is undecided, since the lowest states are too close to rank with confidence.", "A run with spin–orbit coupling can settle in several states, so it was started both afresh and from the saved density of a run without the coupling. The start from the density gives the values with the coupling, since it ended 26 meV per Np atom below the fresh start, which had a gap of 1.84 eV. These starts can't rule out a still lower state. Each run that read the density was on the DFT code, and its time includes a repeat of the run that saved it."]}, "run_times": {"this_property": ["HSE06 single point with band energies, 2 runs (18 atoms, 18 k-points, bands at 3 k-points, spin-polarised): 1.9 to 5.1 min each on 16 vCPUs.", "PBEsol+U single point, 2 runs (18 atoms, 12 k-points, spin-polarised): 28 s to 4.0 min each on 4 vCPUs (Intel Xeon).", "PBEsol+U search for the lowest filling of the orbitals (18 atoms, 12 k-points, spin-polarised, light settings): 2.2 min on 4 vCPUs (Intel Xeon).", "Together these used 2.3 vCPU-hours."]}}